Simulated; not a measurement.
{"formula": "BaLa2Cr2O7", "space_group": "I4/mmm", "property": "phonon spectrum", "method": {"name": "harmonic phonons by finite displacements in r²SCAN+U", "program": "The DFT code for the forces and phonopy 4.13 for the interpolation, with our own scripts for the force constants and sums", "known_error": "In our tests of r²SCAN on magnetic insulators, mostly with a U, the highest optical frequency at Γ, without any longitudinal shift, was typically 1% from the measured one and at worst 35% (17 crystals), and the entropy, which lacks the spins' part, up to 22% too low (4)."}, "notes": ["The force constants are from frozen waves at 5 distinct wavevectors, on a superlattice that is at least 7 Å across.", "Its magnetic state has less symmetry than its space group, as has any distortion that comes with it, which can split modes, and where it makes two kinds of one named point, the softer is listed.", "The LO–TO splitting is from Born charges and ε∞ found by perturbation theory with PBEsol+U, on the crystal as relaxed in PBEsol+U, so the longitudinal modes and the highest frequency are less sure than the rest.", "The optical frequencies at Γ are without the shift of the longitudinal modes.", "On a superlattice under 10 Å across the displacements may be off by 5% or more, since it has few of the long waves on which they rest.", "The sums over the modes are given whether or not the crystal survives to each temperature, and leave out anharmonicity, thermal expansion and the spins' part.", "An instability between the calculated wavevectors could be missed, as could a weak one to a uniform strain.", "The Debye temperature is that of a Debye spectrum with the same mean frequency, and can lie far from the usual one, which rests on the sound waves.", "The dispersion's lines are in the reciprocal axes of the conventional cell, and run from Γ up to the wave that doubles the primitive cell. A point with * is interpolated, which is least sure for the lowest branches, and can make a real mode imaginary. At ζ = 0 the longitudinal modes have their shift for that direction. On a superlattice under 10 Å across, a low mode with * can be off by half or more, as one was in our test of HfVGe. The moments make some equivalent directions unlike. Each line is only one of those, and its indices don't say which.", "Wavevectors q are in the reciprocal axes of the conventional cell.", "The remaining notes are on the crystal's structure and ground state.", "In our tests on oxides, the gap in r²SCAN with a U missed measured ones by 0.5 eV on average, and was about as often too wide as too narrow.", "r²SCAN+U can choose the wrong magnetic order, or give one to a crystal that really has none."], "structure": {"cell": {"a": 3.938, "c": 20.298}, "sites": [["Ba", "2a", 0, 0, 0], ["La", "4e", 0, 0, 0.1809], ["Cr", "4e", 0, 0, 0.4019], ["O", "2b", 0, 0, 0.5], ["O", "4e", 0, 0, 0.298], ["O", "8g", 0, 0.5, 0.1053]], "relaxed_in": "r²SCAN+U (U = 1 eV on Cr)", "starting_structure": "a guess, made by putting other elements into another crystal's structure, and relaxing or resizing it with learned potentials"}, "values": {"has_imaginary_modes": false, "highest_frequency_cm-1": 733, "optical_frequencies_at_gamma_cm-1": [85, 85, 92, 92, 153, 153, 154, 166, 166, 181, 207, 244, 244, 252, 290, 290, 306, 306, 328, 337, 346, 385, 385, 386, 386, 454, 490, 510, 555, 555, 555, 555, 630], "highest_longitudinal_frequency_at_gamma_cm-1": 666, "frequencies_at_zone_boundary_cm-1": {"q = (0, 0, 1)": [54, 54, 60, 60, 95, 95, 104, 104, 155, 155, 160, 160, 185, 212, 259, 262, 262, 271, 271, 311, 311, 327, 337, 385, 385, 386, 387, 439, 492, 495, 555, 555, 555, 555, 602, 654], "q = (1/2, 1/2, 0)": [61, 84, 86, 100, 114, 123, 123, 153, 158, 169, 179, 208, 214, 219, 251, 255, 263, 277, 318, 353, 360, 370, 380, 386, 396, 402, 403, 410, 412, 486, 501, 526, 590, 591, 729, 733], "q = (1/2, 0, 1/2)": [93, 95, 97, 109, 118, 124, 142, 142, 160, 177, 185, 196, 209, 237, 275, 284, 294, 312, 321, 337, 342, 346, 347, 351, 370, 390, 404, 416, 457, 503, 512, 537, 550, 550, 688, 696]}, "dispersion_cm-1": {"(ζ, 0, 0)": {"ζ = 0": [0, 0, 0, 85, 85, 92, 93, 153, 154, 166, 166, 181, 207, 219, 244, 245, 252, 290, 290, 306, 307, 328, 337, 346, 385, 386, 386, 452, 454, 490, 510, 555, 555, 555, 630, 666], "ζ = 1/2*": [93, 95, 97, 111, 113, 132, 137, 144, 153, 184, 191, 197, 197, 241, 273, 283, 297, 312, 318, 338, 341, 345, 348, 351, 374, 387, 408, 411, 459, 500, 515, 537, 550, 550, 688, 696], "ζ = 1": [54, 54, 60, 60, 95, 95, 104, 104, 155, 155, 160, 160, 185, 212, 259, 262, 262, 271, 271, 311, 311, 327, 337, 385, 385, 386, 387, 439, 492, 495, 555, 555, 555, 555, 602, 654]}, "(ζ, ζ, 0)": {"ζ = 0": [0, 0, 0, 85, 85, 92, 93, 153, 154, 166, 166, 181, 207, 219, 244, 245, 252, 290, 290, 306, 307, 328, 337, 346, 385, 386, 386, 452, 454, 490, 510, 555, 555, 555, 630, 666], "ζ = 1/4*": [96, 98, 100, 105, 112, 116, 124, 143, 162, 167, 184, 221, 229, 257, 260, 272, 281, 291, 298, 317, 345, 352, 358, 374, 386, 396, 414, 418, 454, 488, 503, 541, 562, 566, 683, 684], "ζ = 1/2": [61, 84, 86, 100, 114, 123, 123, 153, 158, 169, 179, 208, 214, 219, 251, 255, 263, 277, 318, 353, 360, 370, 380, 386, 396, 402, 403, 410, 412, 486, 501, 526, 590, 591, 729, 733]}, "(0, 0, ζ)": {"ζ = 0": [0, 0, 0, 85, 85, 92, 92, 153, 153, 162, 166, 166, 181, 213, 244, 244, 252, 290, 290, 306, 306, 328, 337, 385, 385, 386, 386, 454, 465, 510, 555, 555, 555, 555, 589, 648], "ζ = 1/2*": [30, 30, 54, 77, 77, 94, 94, 143, 154, 154, 163, 163, 185, 212, 251, 251, 256, 283, 283, 309, 309, 327, 337, 385, 385, 386, 386, 444, 478, 505, 555, 555, 555, 555, 596, 651], "ζ = 1": [54, 54, 60, 60, 95, 95, 104, 104, 155, 155, 160, 160, 185, 212, 259, 262, 262, 271, 271, 311, 311, 327, 337, 385, 385, 386, 387, 439, 492, 495, 555, 555, 555, 555, 602, 654]}}, "density_of_states": {"bin_width_cm-1": 40, "percent_of_modes": [0, 2, 14, 8, 8, 6, 9, 8, 8, 11, 5, 2, 6, 6, 3, 0, 2, 3, 0]}, "mean_frequency_cm-1": 312, "mean_frequency_by_element_cm-1": {"Ba": 119, "La": 139, "Cr": 316, "O": 388}, "debye_temperature_of_the_mean_frequency_K": 599, "widest_gap_cm-1": 0, "zero_point_energy_meV_per_atom": 58.1, "vibrational_free_energy_meV_per_atom": {"50 K": 58, "100 K": 56, "200 K": 46, "298 K": 27, "600 K": -67, "1000 K": -248}, "vibrational_entropy_J_per_K_mol_atoms": {"50 K": 1.4, "100 K": 5.5, "200 K": 14.3, "298 K": 21.7, "600 K": 37.1, "1000 K": 49.4}, "isochoric_heat_capacity_J_per_K_mol_atoms": {"50 K": 3.3, "100 K": 8.9, "200 K": 16.6, "298 K": 20.2, "600 K": 23.5, "1000 K": 24.4}, "isochoric_specific_heat_at_298_K_J_per_g_K": 0.384, "mean_on_site_force_constant_N_per_m": {"Ba": 128, "La": 198, "Cr": 343, "O": 165}, "rms_displacement_along_one_axis_at_298_K_Å": {"Ba": 0.068, "La": 0.066, "Cr": 0.054, "O": 0.083}, "rms_displacement_along_one_axis_at_0_K_Å": {"Ba": 0.033, "La": 0.032, "Cr": 0.035, "O": 0.058}, "rms_displacement_by_axis_at_298_K_Å": {"Ba": {"c": 0.065, "perpendicular to c": 0.07}, "La": {"c": 0.056, "perpendicular to c": 0.071}, "Cr": {"c": 0.059, "perpendicular to c": 0.051}, "O": {"c": 0.079, "perpendicular to c": 0.085}}}, "ground_state": {"method": "r²SCAN+U", "program": "dft", "energy_above_hull_meV_per_atom": 0, "magnetic_order": "antiferromagnetic"}, "notes_on_the_results": {"notes": ["The zone's boundary is listed only where a wave doubles the cell. The softest mode there has 44% of its kinetic energy on Ba, 28% on La, 15% on Cr and 13% on O, and moves the atoms mostly perpendicular to c. Ba moves furthest.", "The spectrum has no gap wider than 6 cm⁻¹.", "The forces are those of its calculated antiferromagnetic order at 0 K."]}, "run_times": {"this_property": ["r²SCAN+U single point, 54 runs (spin-polarised): from 52 s (24 atoms, 96 k-points) to 6.6 min (48 atoms, 48 k-points) on 16 vCPUs, summing to 2.1 h.", "PBEsol+U single point (24 atoms, 36 k-points, spin-polarised): 21 s on 4 vCPUs (AMD EPYC).", "PBEsol+U single point (24 atoms, 189 k-points, spin-polarised): 15 s on 16 vCPUs (AMD EPYC).", "PBEsol+U relaxation (24 atoms, 36 k-points, spin-polarised, 8 steps): 42 s on 16 vCPUs (AMD EPYC).", "PBEsol+U single point with band energies, 2 runs (24 atoms, 189 k-points, spin-polarised): 21 s (bands at 9 k-points) and 24 s (bands at 44 k-points) on 16 vCPUs (AMD EPYC).", "PBEsol+U DFPT permittivity and Born charges with their ground state (24 atoms, 48 k-points, 256-point k-mesh for the field's response in a reduced basis, spin-polarised): 4.1 min on 16 vCPUs (AMD EPYC).", "phonopy, phonon spectrum and thermal properties from given force constants (12 atoms): 3 s on 4 vCPUs (AMD EPYC).", "phonopy, phonon density of states from given force constants (12 atoms): 2 s on 4 vCPUs (AMD EPYC).", "phonopy, phonon dispersion from given force constants (12 atoms): 2 s on 4 vCPUs (AMD EPYC).", "Together these used 36 vCPU-hours."]}}